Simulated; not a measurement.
{"formula": "Ta3N5", "space_group": "Cmcm", "property": "point defect", "of": {"defect": "Ge on Ta's site", "site": ["Ta", "8f", 0, 0.1334, 0.56]}, "method": {"name": "HSE06 supercell at one k-point, with the atoms relaxed from where r²SCAN left them after a search in PBEsol, and corrected for its size, with r²SCAN's changes of energy in a larger supercell of 160 atoms", "program": "VASP 6.6.1, with our DFT code for the band gap and the permittivities, and pydefect 0.10.1 for the correction", "known_error": "Only two deep acceptors' levels were checked, which were 0.06 and 0.13 eV deeper than measured; those tests had no larger supercell and no relaxation in the hybrid. This method failed a later check on impurities of many sorts, though it would have passed without the cases in Ge. It missed 11 of 52 measured levels, and we allowed at most a fifth. With each missed one put at a band edge, it was off by 17% of the gap on average, and a guess of mid-gap by 24%. That leaves out 54 more, which it hadn't settled or hadn't been run for. Of the 33 in hosts other than Ge it missed 2, and was off by 9%, against that guess's 24%."}, "notes": ["This Ge has no valence electron left to give once the defect's charge is −1, so at +3 the further holes are on the host's atoms. Only the nearest neighbours are listed, so longer bonds may be left out. An element's sites are numbered in the order in which the structure lists them.", "The remaining notes are on the crystal's structure and ground state.", "The gap in r²SCAN is typically 20 to 30% too narrow, by our tests."], "caution": "Some of these results are doubtful; see the notes after them.", "values": {"host_band_gap_eV": 2.24, "stable_charges": null, "transition_levels": [{"charges": "+3/+2", "above_valence_band_eV": 0.89, "below_conduction_band_eV": 1.35}, {"charges": "+2/-1", "above_valence_band_eV": null, "below_conduction_band_eV": null}]}, "structure": {"cell": {"a": 3.873, "b": 10.26, "c": 10.296}, "sites": [["Ta", "4c", 0, 0.1968, 0.25], ["Ta", "8f", 0, 0.1334, 0.56], ["N", "4c", 0, 0.7631, 0.25], ["N", "8f", 0, 0.047, 0.1188], ["N", "8f", 0, 0.3079, 0.0741]], "relaxed_in": "r²SCAN", "starting_structure": "a measured one from the Crystallography Open Database"}, "ground_state": {"method": "r²SCAN", "program": "our DFT code", "energy_above_hull_meV_per_atom": 0, "magnetic_order": "none"}, "notes_on_the_results": {"notes": ["Charges from +3 to −1 were calculated, in a supercell of 80 atoms whose images lie 10.3 Å apart. There, at one mean-value k-point, away from Γ, VASP relaxed 61 defect structures with PBEsol, and then, with r²SCAN, the best at each charge that the defect held. A relaxation stops, often at its first step in the second functional, once it is predicted to gain under 4 meV more in the first or 8 meV in the second, and that gain is counted. One that runs out of steps may have up to 50 meV left. The size correction (after Kumagai and Oba) uses a static permittivity of 33 to 56 by axis. Each of two sites of Ta had its own search through the charges. The numbers here are for the site Ta2, on which the defect costs least in r²SCAN, to within 0.05 eV, at a charge of +2.", "VASP then relaxed the perfect cell and five of the defect's structures in HSE06, on the same lattice. The perfect cell's atoms moved by up to 0.01 Å, which gained 0.02 eV, and the defect's structures were given the same moves beforehand. The valence-band top is the perfect cell's highest level, moved by r²SCAN's step from its k-point to the true top, and the gap of 2.2 eV is HSE06's by our DFT code. These values leave out spin–orbit coupling, which hardly changes the ground state's gap.", "The study in r²SCAN has these doubts. The closed shell at a charge of +1 came out unstable beside a stable open one, from whose structure it wasn't started. So a lower form or spin of it may have been missed, and its energy and levels aren't settled. The hybrid started only from its structures, so a level beside a charge of +1 isn't settled here either.", "With r²SCAN, VASP also relaxed the states that are stable or nearly so in a larger supercell, of 160 atoms whose images lie 12.9 Å apart, and corrected them likewise. That changed their energies by −0.21 eV at +3, −0.15 eV at +2, 0.00 eV at +1, +0.02 eV at 0 and +0.01 eV at −1. HSE06 wasn't run in that cell, and its energies at those charges are given the same changes.", "As the Fermi level rises through the gap, the defect's charge seems to go from +3 to +2, then −1. (+3/+2) lies 0.89 eV above the valence-band top and 1.35 eV below the conduction-band bottom. (+2/−1) isn't settled, and came out 1.02 eV above the valence-band top and 1.22 eV below the conduction-band bottom. It takes more than one electron at once (negative U), and there the charge +1 lies 0.88 eV higher and 0 lies 0.99 eV higher.", "Counting from the valence-band top, the study from r²SCAN's energies, in the same gap, has (+3/+2) at 0.77 eV; (+2/−1) at 0.88 eV. Not all of that study's levels are settled.", "At a charge of −1, it has 5 N at 1.85 to 2.31 Å, where Ta had 6 N at 1.95 to 2.25 Å (of which 1 N is now 2.59 Å away). At a charge of +2, with one unpaired electron and 78% of the atoms' spin on two N, it has 5 N at 1.89 to 1.99 Å, where Ta had 6 N at 1.95 to 2.25 Å (of which 1 N is now 3.12 Å away), and lies 0.3 Å off the site, and 2 N atoms have moved 0.7 to 0.8 Å off their sites, and two N have formed a bond of 1.34 Å. At a charge of +3, it has 5 N at 1.90 to 1.99 Å, where Ta had 6 N at 1.95 to 2.25 Å (of which 1 N is now 3.13 Å away), and lies 0.3 Å off the site, and 2 N atoms have moved 0.7 to 0.8 Å off their sites, and two N have formed a bond of 1.24 Å.", "The defect's own relaxation in HSE06 gained 0.08 eV at +3, 0.05 eV at +2, 0.02 eV at +1, 0.01 eV at 0 and 0.01 eV at −1.", "The levels on the other site are only for information, and are from r²SCAN's energies in the first supercell, counted from HSE06's valence-band top. On Ta1 it costs 0.21 eV more in mid-gap, and has (+3/−1) at 0.76 eV.", "This defect has no settled list of stable charges in r²SCAN, HSE06 or DD-RSH-CAM, so the functionals aren't compared on those, or on whether it has donor or acceptor levels. The one level that can be compared is (+3/+2): r²SCAN, HSE06 and DD-RSH-CAM put it 35%, 40% and 44% of the way up their gaps, and differ by 9% of the gap. Levels that aren't settled in r²SCAN, HSE06 or DD-RSH-CAM are left out of this comparison, and the functionals may differ more on those. These results aren't independent: each hybrid starts from r²SCAN's structures and spins and tries no other charge, and r²SCAN takes HSE06's band edges.", "Across a series of dopants on Ta's site in this crystal, r²SCAN and HSE06 agree on the trend of the levels that both give as values. Among 7 dopants, 10 pairs of those levels have the same charges and lie at least 5% of the gap apart in some functional, and both put 10 of these pairs in the same order. That leaves out any level that one of them doesn't settle, on which they may agree less. On whether a dopant can turn positive, negative, both or neither anywhere in the gap, they agree for 10 of the 10 whose stable charges both give. DD-RSH-CAM has too few of those levels to be compared."]}, "run_times": {"this_property": ["Our DFT code, r²SCAN single point (16 atoms, 48 k-points): 7 s on 4 vCPUs (AMD EPYC).", "Our DFT code, HSE06 single point with band energies (16 atoms, 81 k-points, bands at 10 k-points): 2.4 min on 16 vCPUs (AMD EPYC).", "Our DFT code, r²SCAN single point with band energies (16 atoms, 96 k-points, bands at 4 k-points): 10 s on 4 vCPUs (AMD EPYC).", "Our DFT code, r²SCAN DFPT Γ-point phonons, permittivity and Born charges with their ground state (16 atoms, 80 k-points, further k-points of its own for the field's response): 58 s on 16 vCPUs (Intel Xeon).", "pydefect, finite-size charge corrections, 82 runs: 2 to 4 s each on 4 vCPUs, summing to 3.6 min.", "Its runs, timed or not, include those on the perfect crystal, and the semilocal search for the defect's structures."]}}